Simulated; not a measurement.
{"formula": "Bi3Mg2Nb3O14", "space_group": "R-3m", "property": "electric field gradients and quadrupole couplings", "method": {"name": "r²SCAN", "program": "dft", "known_error": "In our tests on 74 crystals, 83 quadrupole couplings of various elements lay typically 10% from the measured ones, and within 25% four times in five, though small ones can be far off."}, "notes": ["The gradients are for atoms at rest. Vzz is the tensor's principal value of largest size. A coupling is the size of eQVzz/h, for the isotope's tabulated quadrupole moment Q (Stone, IAEA, INDC(NDS)-0833, 2021, and for Bi arXiv:2503.19488). A site's number counts its element's sites in the structure's order. The gradients are calculated with harder PAW data than usual, which can change the gradients at elements other than Bi by about a tenth.", "Spin–orbit coupling is left out, which can move the gradients at and beside Bi. In our tests it moved some heavy elements' by next to nothing, and Bi's in Bi₂Se₃ by over half.", "The remaining notes are on the crystal's structure and ground state.", "With spin–orbit coupling a gap in r²SCAN is usually too narrow, so it needn't be nearer the real one than the gap without."], "caution": "Some of these results are doubtful; see the notes after them.", "values": {"sites": {"Bi": {"Vzz_1e21_V_per_m2": 27.1, "asymmetry": 0.93, "Vzz_axis": "towards a neighbouring O", "isotope": "209Bi", "quadrupole_coupling_size_MHz": 277, "highest_NQR_line_MHz": 42.7}, "Mg1": {"Vzz_1e21_V_per_m2": -6.21, "asymmetry": 0.0, "isotope": "25Mg", "quadrupole_coupling_size_MHz": 29.9, "highest_NQR_line_MHz": 8.96}, "Mg2": {"Vzz_1e21_V_per_m2": 1.57, "asymmetry": 0.0, "isotope": "25Mg", "quadrupole_coupling_size_MHz": 7.53, "highest_NQR_line_MHz": 2.26}, "Nb": {"Vzz_1e21_V_per_m2": -10.2, "asymmetry": 0.89, "isotope": "93Nb", "quadrupole_coupling_size_MHz": 79.0, "highest_NQR_line_MHz": 12.3}, "O1": {"Vzz_1e21_V_per_m2": -0.29, "asymmetry": 0.0, "isotope": "17O", "quadrupole_coupling_size_MHz": 0.181, "highest_NQR_line_MHz": 0.054}, "O2": {"Vzz_1e21_V_per_m2": 0.89, "asymmetry": 0.4, "isotope": "17O", "quadrupole_coupling_size_MHz": 0.549, "highest_NQR_line_MHz": 0.16}, "O3": {"Vzz_1e21_V_per_m2": -3.81, "asymmetry": 0.33, "isotope": "17O", "quadrupole_coupling_size_MHz": 2.36, "highest_NQR_line_MHz": 0.693}}}, "structure": {"cell": {"a": 7.447, "c": 17.601}, "sites": [["Bi", "9d", 0.5, 0, 0.5], ["Mg", "3a", 0, 0, 0], ["Mg", "3b", 0, 0, 0.5], ["Nb", "9e", 0.5, 0, 0], ["O", "6c", 0, 0, 0.1109], ["O", "18h", 0.1307, 0.8693, 0.6858], ["O", "18h", 0.1444, 0.8556, 0.4434]], "relaxed_in": "r²SCAN", "starting_structure": "a calculated one from the Materials Project"}, "ground_state": {"method": "r²SCAN", "program": "dft", "energy_above_hull_meV_per_atom": 68, "magnetic_order": "none"}, "notes_on_the_results": {"notes": ["By Löwdin's projections, Bi's p orbital along the axis of Vzz holds 0.46 electrons, and the two across it 0.52 each on average. These counts move charge from anions to cations, so they compare only between sites with like neighbours, and to about 0.03 electron. In our tests an imbalance of under 0.2 electron followed the gradient poorly.", "Where the asymmetry is near 1, Vzz's sign and axis say little.", "The remaining notes are on the crystal's structure and ground state.", "Without spin–orbit coupling, a wide gap in r²SCAN of an oxide of Bi is typically within about 10% of the measured edge of absorption."]}, "run_times": {"this_property": ["r²SCAN single point with electric field gradients (22 atoms, 5×5×5 k-mesh, 800 eV cutoff): 34 s on 4 vCPUs (AMD EPYC).", "r²SCAN single point (22 atoms, 5×5×5 k-mesh): 17 s on 4 vCPUs (AMD EPYC).", "Together these used 3.4 vCPU-minutes."]}}